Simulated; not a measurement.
{"formula": "Zr2NiSi3", "space_group": "Fmmm", "property": "relaxed structure and formation energy", "method": {"name": "r²SCAN", "program": "dft", "known_error": "On alloys and other crystals with few anions or none in our tests, it missed measured formation enthalpies by 0.05 eV per atom and volumes by 1.5% on average. Its competing phases and elements may have used any of our builds. Put on one zero, their energies agreed within 0.13 meV per atom in nine of ten, but about one magnetic run in fifty ended in another state."}, "notes": ["A learned potential took the relaxation's first steps, and DFT finished it. No distortion of lower symmetry was looked for, except any that an order of spins or orbitals brings, so the crystal may be unstable against one.", "The hull is built from a list of measured and predicted phases of these elements, in the same method. Most of those were relaxed by a learned potential and then loosely by DFT, which in a few left the potential's cell as it was.", "In our tests the cohesive energies of 22 transition metals missed by 0.4 eV per atom on average, and a compound carries its elements' errors in proportion.", "The states at the Fermi level are averaged over about 0.1 eV.", "A label such as Zr1 counts that element's sites, in the structure's order.", "The formation energy is relative to ω-Zr (lower in r²SCAN than its usual form), ferromagnetic fcc Ni and diamond Si.", "Our list of phases has no other structure of this formula, so none was compared."], "structure": {"cell": {"a": 7.399, "b": 7.7, "c": 13.339}, "sites": [["Zr", "8f", 0.25, 0.25, 0.25], ["Zr", "8g", 0.2396, 0, 0], ["Ni", "8i", 0, 0, 0.334], ["Si", "8i", 0, 0, 0.173], ["Si", "16m", 0, 0.241, 0.4137]], "relaxed_in": "r²SCAN", "before_relaxation": {"source": "a calculated one from the Alexandria database", "space_group": "Fmmm", "cell": {"a": 7.401, "b": 7.752, "c": 13.437}, "sites": [["Zr", "8f", 0.25, 0.25, 0.25], ["Zr", "8g", 0.2397, 0, 0], ["Ni", "8i", 0, 0, 0.3342], ["Si", "8i", 0, 0, 0.1728], ["Si", "16m", 0, 0.2418, 0.4138]]}}, "values": {"formation_energy_eV_per_atom": -0.804, "energy_above_hull_meV_per_atom": 44, "cohesive_energy_eV_per_atom": 5.81, "band_gap_eV": 0.0, "states_at_fermi_level_per_eV_per_atom": 0.17, "unenhanced_sommerfeld_coefficient_mJ_per_K2_per_mol_of_atoms": 0.39, "density_g_per_cm3": 5.69, "volume_Å3_per_atom": 15.83, "magnetic_order": "none", "dimensions_of_bonding": 3, "is_polar": false, "nearest_neighbours_Å": {"Ni–Si": 2.14, "Zr–Si": 2.86}, "neighbours": {"Zr1": "8 Si at 2.86 Å and 4 Ni at 2.90 Å", "Zr2": "10 Si at 2.91 Å, 2 Ni at 2.94 Å and 1 Zr at 3.55 Å", "Ni": "3 Si (2 at 2.14 and 1 at 2.15 Å) and 6 Zr (4 at 2.90 and 2 at 2.94 Å)", "Si1": "1 Ni at 2.15 Å, 2 Si at 2.31 Å and 6 Zr (4 at 2.86 and 2 at 2.91 Å)", "Si2": "1 Ni at 2.14 Å, 2 Si at 2.30 and 2.31 Å and 6 Zr (2 at 2.86 and 4 at 2.91 Å)"}, "lowest_mixture_of_other_formulas": [{"formula": "ZrSi", "space_group": "Cmcm", "share_of_atoms": 0.5, "formation_energy_eV_per_atom": -0.98, "structure_is_from": "the Materials Project"}, {"formula": "ZrNi2Si3", "space_group": "I4/mmm", "share_of_atoms": 0.5, "formation_energy_eV_per_atom": -0.715, "structure_is_from": "Alexandria"}], "energy_above_that_mixture_meV_per_atom": 44}, "notes_on_the_results": {"notes": ["The relaxed crystal is itself among the listed phases, one from Alexandria.", "No lower state came from starting with parallel spins.", "Its electrons could fill whole bands, but these overlap the next by at least 0.73 eV."]}, "run_times": {"relaxation_and_ground_state": ["The learned potential PET-OMat, first guess at the structure, which DFT may not use (12 atoms): 13 s on 4 vCPUs (AMD EPYC).", "r²SCAN single point, 4 runs (12 atoms): from 11 s (192 k-points, light settings) to 19 s (192 k-points, spin-polarised, light settings) on 4 vCPUs (AMD EPYC), summing to 63 s.", "r²SCAN single point (12 atoms, 512 k-points): 9 s on 16 vCPUs (AMD EPYC).", "r²SCAN relaxation (12 atoms, 200 k-points, 5 steps): 10 s on 16 vCPUs (AMD EPYC).", "r²SCAN single point with band energies (12 atoms, 243 k-points, bands at 216 k-points): 14 s on 16 vCPUs (AMD EPYC).", "Together these used 14 vCPU-minutes."]}}